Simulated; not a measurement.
{"material": "amorphous Nb₂Si₂O₉ on 4H-SiC", "family": "amorphous insulators on GaN and silicon carbide", "design": {"channel": "4H-SiC", "host": "Nb", "guest": "Si", "share": 0.5, "nitrogen": 0}, "what": "one cell of amorphous Nb₂Si₂O₉", "formula": "Nb16O72Si16", "method": "Quenched from the melt with the learned potential PET-MAD, which also gave the vibrations, and relaxed with its cell in r²SCAN (our DFT code). The gap with vibrations is from one snapshot, so its difference from the gap at rest is noisy. A gap is at Γ. It passes over one filled level for every 20 anions, and up to as many empty ones that are spread over fewer than ten atoms. The number of empty levels that are passed over is 1 in r²SCAN, 1 in HSE06, and in dielectric-dependent PBE0 0 at rest and 1 in the snapshot. So those four gaps may not all end on the same level. With no empty level passed over in each, and the same filled ones, the gaps would be 3.79, 4.84, 6.39 and 6.11 eV. Our DFT code is version 0.2.0, and VASP is version 6.6.1, in our patched build r10. PET-MAD gives forces in two ways, as the gradient of its energy and by a quicker direct prediction, which needn't agree with it. This cell was quenched with the gradient, and the glasses in the method's own check against measurements with the direct forces. The optical permittivity is from r²SCAN in VASP.", "check_against_measurements": {"summary": "Barriers for holes were compared with 18 photoemission values from three groups, mostly of simple oxides on GaN. A change of insulator within one group's values was 0.63 eV off, against 1.03 eV for predicting no change, but among the metal oxides alone it was hardly better than predicting no change. Barriers for electrons failed the same check (1.6 eV off, no better than no change), and oxynitrides, the interface's own dipole and the other properties are unchecked.", "properties": {"barrier for holes": {"bar": "missed, with an error in a change of 0.63 eV, where 0.5 was allowed and predicting no change gives 1.03", "least_change_taken_as_resolved": "0.65 eV"}}, "failed": {"barrier for electrons": "an error in a change of 1.63 eV, against a bar of 0.50 and 1.60 for predicting no change"}}, "known_limit": "Against 12 measured cases on GaN and SiC, ten of this method's conduction edges were within about 0.8 eV, as often high as low. MgO's was about 3 eV too low, and that of an oxide of Al and Ti 1.5 eV too high. So a change in the barrier for electrons between insulators was no better than predicting none.", "caveats": ["By our own rule, a cell is partly crystallised if its cations' strongest Bragg peak is over half a perfect crystal's. Glassy ones have 0.15 to 0.4 of it, and some lie between.", "The hybrid's gaps of these glasses can miss those of real films by about 2 eV either way. Silica's is 9.9 eV against a measured 8.9 (Afanas'ev and Stesmans, 2000), and MgO's barriers on GaN are 2.3 eV for holes and 0.1 for electrons, against a measured 1.2 and 2.8 (Supardan and colleagues, 2019)."], "quench_ps": 13.8, "partly_crystallised": false, "density_g_cm3": 3.09, "optical_permittivity_zz": 3.006, "gap_ev": {"r2scan": 3.909, "hse06": 4.975, "dielectric_dependent_pbe0": 6.386, "dielectric_dependent_pbe0_with_vibrations": 6.299}, "cations": {"Nb": {"anions_around": 5.062, "median_bond_angstrom": 1.917}, "Si": {"anions_around": 4.062, "median_bond_angstrom": 1.621}}, "largest_force_left_ev_angstrom": 0.053, "structure_from_learned_potential": {"lattice_angstrom": [[12.04, 0.0, 0.0], [0.0, 12.04, 0.0], [0.0, 0.0, 12.04]], "sites_fractional": [["O", 0.0476, 0.517, 0.1277], ["Nb", 0.2388, 0.4945, 0.3756], ["Si", 0.2053, 0.1689, 0.4375], ["Nb", 0.9046, 0.5714, 0.1782], ["O", 0.4409, 0.3922, 0.003], ["O", 0.0658, 0.0758, 0.6855], ["O", 0.2597, 0.3748, 0.8747], ["Nb", 0.1003, 0.7677, 0.3013], ["Nb", 0.9317, 0.6609, 0.4878], ["O", 0.4022, 0.74, 0.7613], ["O", 0.5179, 0.4053, 0.2101], ["O", 0.3357, 0.5709, 0.9281], ["Nb", 0.9938, 0.1932, 0.994], ["Si", 0.3202, 0.442, 0.9733], ["O", 0.4565, 0.1764, 0.5492], ["O", 0.0407, 0.5831, 0.574], ["O", 0.7748, 0.9515, 0.2122], ["O", 0.4551, 0.2115, 0.125], ["Si", 0.299, 0.9754, 0.3138], ["O", 0.1905, 0.6348, 0.342], ["Si", 0.4674, 0.1162, 0.2178], ["Nb", 0.7077, 0.6518, 0.66], ["O", 0.4644, 0.1742, 0.3389], ["O", 0.7724, 0.9343, 0.9029], ["O", 0.4589, 0.9284, 0.6567], ["O", 0.8645, 0.5177, 0.4502], ["O", 0.9632, 0.6497, 0.3084], ["O", 0.0142, 0.0902, 0.1098], ["O", 0.2221, 0.0691, 0.9799], ["Nb", 0.6197, 0.9674, 0.9339], ["O", 0.0823, 0.2215, 0.436], ["O", 0.9048, 0.6485, 0.0244], ["Si", 0.6438, 0.9368, 0.1976], ["O", 0.8456, 0.2905, 0.4536], ["O", 0.0114, 0.9083, 0.2885], ["O", 0.8827, 0.9643, 0.7212], ["O", 0.215, 0.079, 0.3391], ["Nb", 0.9283, 0.9821, 0.1871], ["O", 0.9402, 0.881, 0.0739], ["O", 0.7546, 0.6591, 0.1968], ["O", 0.6629, 0.5317, 0.5683], ["O", 0.2307, 0.0997, 0.5499], ["Si", 0.4298, 0.2537, 0.4422], ["O", 0.8419, 0.427, 0.6601], ["O", 0.6781, 0.3014, 0.5917], ["O", 0.9526, 0.065, 0.902], ["Nb", 0.9326, 0.1745, 0.4198], ["O", 0.3832, 0.9577, 0.418], ["O", 0.5751, 0.8615, 0.8268], ["Nb", 0.4798, 0.0181, 0.5278], ["O", 0.7121, 0.309, 0.8509], ["O", 0.6005, 0.8383, 0.2779], ["Si", 0.1467, 0.5307, 0.6368], ["O", 0.8548, 0.7017, 0.6189], ["O", 0.5866, 0.0561, 0.2111], ["O", 0.0877, 0.7466, 0.1457], ["O", 0.7721, 0.718, 0.4232], ["O", 0.2135, 0.2373, 0.7163], ["O", 0.4628, 0.0193, 0.9307], ["Nb", 0.6705, 0.6999, 0.3137], ["O", 0.9179, 0.0593, 0.5248], ["O", 0.1305, 0.6802, 0.9186], ["O", 0.2784, 0.8354, 0.9128], ["O", 0.2701, 0.0287, 0.7509], ["O", 0.5887, 0.7552, 0.6385], ["Si", 0.524, 0.4586, 0.3346], ["Si", 0.1262, 0.4107, 0.1417], ["Si", 0.5131, 0.3319, 0.0996], ["Si", 0.8976, 0.9495, 0.8558], ["O", 0.8756, 0.1831, 0.696], ["O", 0.6648, 0.1199, 0.9505], ["Nb", 0.3105, 0.9898, 0.8991], ["O", 0.845, 0.2397, 0.0083], ["O", 0.9747, 0.8403, 0.8721], ["Nb", 0.2729, 0.6866, 0.8453], ["O", 0.6626, 0.4238, 0.3631], ["Nb", 0.0127, 0.7501, 0.9997], ["O", 0.0372, 0.7724, 0.4518], ["O", 0.2305, 0.8621, 0.2961], ["O", 0.6384, 0.3107, 0.0562], ["Nb", 0.7762, 0.3045, 0.7064], ["O", 0.0688, 0.3006, 0.0916], ["O", 0.2128, 0.6219, 0.7135], ["Si", 0.7138, 0.2443, 0.9689], ["O", 0.7067, 0.6112, 0.7961], ["O", 0.8962, 0.1221, 0.2864], ["O", 0.2255, 0.4866, 0.5339], ["O", 0.1562, 0.4032, 0.276], ["O", 0.6146, 0.8969, 0.0704], ["O", 0.6138, 1.0, 0.485], ["Si", 0.9356, 0.0685, 0.6587], ["O", 0.8453, 0.445, 0.2025], ["O", 0.5585, 0.5937, 0.3412], ["O", 0.0612, 0.2722, 0.8693], ["Si", 0.1939, 0.111, 0.6786], ["Si", 0.5035, 0.8182, 0.7211], ["Nb", 0.7475, 0.4231, 0.488], ["O", 0.2939, 0.2716, 0.43], ["O", 0.373, 0.0194, 0.2088], ["O", 0.1136, 0.4287, 0.7186], ["O", 0.2449, 0.4377, 0.0833], ["O", 0.4862, 0.3727, 0.4381], ["O", 0.3798, 0.5006, 0.3299], ["Si", 0.1595, 0.3296, 0.7976]]}, "structure_after_r2scan": {"lattice_angstrom": [[11.343, -0.343, -0.004], [-0.343, 11.786, -0.14], [-0.004, -0.14, 12.423]], "sites_fractional": [["O", 0.0402, 0.4796, 0.1512], ["Nb", 0.2718, 0.5026, 0.3749], ["Si", 0.1674, 0.1329, 0.4504], ["Nb", 0.909, 0.5704, 0.1803], ["O", 0.46, 0.4111, 0.9987], ["O", 0.0536, 0.0469, 0.7027], ["O", 0.2754, 0.3814, 0.8669], ["Nb", 0.0986, 0.7602, 0.3031], ["Nb", 0.9372, 0.6596, 0.4938], ["O", 0.3916, 0.7987, 0.7683], ["O", 0.5217, 0.4154, 0.2059], ["O", 0.3635, 0.5888, 0.9082], ["Nb", 0.0289, 0.1825, 0.9936], ["Si", 0.3377, 0.4612, 0.9609], ["O", 0.4554, 0.1919, 0.5179], ["O", 0.0475, 0.577, 0.5734], ["O", 0.7661, 0.9711, 0.1494], ["O", 0.4539, 0.2212, 0.1075], ["Si", 0.3017, 0.9724, 0.306], ["O", 0.1948, 0.627, 0.3479], ["Si", 0.4544, 0.1306, 0.202], ["Nb", 0.7005, 0.6547, 0.6673], ["O", 0.4363, 0.1974, 0.3145], ["O", 0.7593, 0.9088, 0.9365], ["O", 0.4782, 0.9527, 0.6179], ["O", 0.8491, 0.5138, 0.4559], ["O", 0.9686, 0.634, 0.3209], ["O", 0.0163, 0.0992, 0.133], ["O", 0.1847, 0.0938, 0.9637], ["Nb", 0.6129, 0.9775, 0.9418], ["O", 0.0311, 0.1605, 0.458], ["O", 0.9068, 0.6257, 0.0241], ["Si", 0.63, 0.949, 0.1823], ["O", 0.8133, 0.266, 0.4643], ["O", 0.0069, 0.8881, 0.2832], ["O", 0.852, 0.9452, 0.7524], ["O", 0.1985, 0.0496, 0.3511], ["Nb", 0.9303, 0.9759, 0.1812], ["O", 0.9703, 0.8757, 0.0731], ["O", 0.7998, 0.71, 0.1982], ["O", 0.6528, 0.5216, 0.5886], ["O", 0.2159, 0.0726, 0.5572], ["Si", 0.3923, 0.2596, 0.4219], ["O", 0.8581, 0.4134, 0.6517], ["O", 0.6591, 0.2936, 0.6245], ["O", 0.9515, 0.0479, 0.9214], ["Nb", 0.8618, 0.1175, 0.4509], ["O", 0.4143, 0.9767, 0.391], ["O", 0.5827, 0.9297, 0.7986], ["Nb", 0.5121, 0.0449, 0.4996], ["O", 0.7436, 0.317, 0.8624], ["O", 0.614, 0.8586, 0.2778], ["Si", 0.1608, 0.527, 0.6287], ["O", 0.8583, 0.6999, 0.6225], ["O", 0.5789, 0.0713, 0.2118], ["O", 0.0825, 0.7188, 0.1492], ["O", 0.796, 0.7455, 0.4282], ["O", 0.2149, 0.2245, 0.7169], ["O", 0.4396, 0.025, 0.9411], ["Nb", 0.702, 0.7272, 0.3102], ["O", 0.8865, 0.9975, 0.5497], ["O", 0.1323, 0.651, 0.9122], ["O", 0.2388, 0.8414, 0.9254], ["O", 0.2724, 0.0181, 0.755], ["O", 0.5832, 0.7653, 0.6478], ["Si", 0.5278, 0.4725, 0.3269], ["Si", 0.1568, 0.4105, 0.1399], ["Si", 0.5248, 0.3456, 0.094], ["Si", 0.8873, 0.9284, 0.8783], ["O", 0.8625, 0.1604, 0.6855], ["O", 0.676, 0.1265, 0.9557], ["Nb", 0.2843, 0.995, 0.9043], ["O", 0.8754, 0.2429, 0.0165], ["O", 0.9654, 0.8176, 0.8802], ["Nb", 0.2738, 0.6946, 0.8401], ["O", 0.6293, 0.3989, 0.3927], ["Nb", 0.022, 0.7337, 0.0007], ["O", 0.0536, 0.7728, 0.4565], ["O", 0.2499, 0.8445, 0.29], ["O", 0.6583, 0.3217, 0.0586], ["Nb", 0.7836, 0.2964, 0.7147], ["O", 0.1229, 0.2894, 0.0817], ["O", 0.227, 0.6264, 0.708], ["Si", 0.7408, 0.2547, 0.9771], ["O", 0.7028, 0.6246, 0.801], ["O", 0.862, 0.0656, 0.3163], ["O", 0.2466, 0.4924, 0.53], ["O", 0.2128, 0.4023, 0.2611], ["O", 0.5656, 0.9026, 0.0702], ["O", 0.6664, 0.0598, 0.4713], ["Si", 0.915, 0.0349, 0.6733], ["O", 0.7993, 0.4699, 0.2047], ["O", 0.6199, 0.5904, 0.3263], ["O", 0.0625, 0.2737, 0.8653], ["Si", 0.1876, 0.0929, 0.6829], ["Si", 0.5055, 0.8572, 0.7082], ["Nb", 0.7368, 0.4078, 0.5047], ["O", 0.2506, 0.2496, 0.4382], ["O", 0.3507, 0.0287, 0.1941], ["O", 0.1278, 0.4225, 0.7084], ["O", 0.254, 0.4773, 0.064], ["O", 0.4211, 0.3935, 0.4083], ["O", 0.4143, 0.5639, 0.3242], ["Si", 0.1684, 0.3278, 0.7911]]}, "run_times": ["r²SCAN and HSE06 on the channel's crystal in our DFT code (8 atoms): 8 s on 16 vCPUs (Intel Xeon).", "melt and quench of the insulator on the channel with PET-MAD, 10 runs (284 atoms): 735 to 2,336 s each on 16 vCPUs (AMD EPYC, Intel Xeon).", "r²SCAN relaxation of the stack in our DFT code, 10 runs (380 atoms): 230 to 624 s each on 16 vCPUs (AMD EPYC, Intel Xeon).", "melt, quench and vibrations of the glass with PET-MAD, on its energy's gradient, 6 runs (104 atoms): 1,958 to 2,135 s each on 4 vCPUs (Intel Xeon).", "r²SCAN relaxation of the glass in our DFT code, 6 runs (104 atoms): 126 to 1,464 s each on 16 vCPUs (AMD EPYC, Intel Xeon).", "levels of the glass in our DFT code, once with HSE06 and twice with dielectric-dependent PBE0, 6 runs (104 atoms): 241 to 674 s each on 16 vCPUs (AMD EPYC, Intel Xeon)."]}